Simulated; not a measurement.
{"title": "Diffusion of Pd through CsCl-type RuSi, by Si vacancies", "series": ["Guests in CsCl-type RuSi, on the Si site", "Pd in silicides, on a non-metal's site"], "method": "Plane-wave PAW DFT in our DFT code, in a neutral periodic cell of the ideal crystal, of fixed size, at 0 K, with no zero-point energy or spin–orbit coupling. The learned potential PET-OMat-S 1.0 proposed starting structures, and gives none of the values. r²SCAN relaxed them with quicker settings: a 2×2×2 k-mesh, a smearing of 0.2 eV, coarser grids, larger cores for a host's late metals, and plane waves that fade out around 390 eV. r²SCAN's energies are single points at those structures, on a 6×6×6 mesh (interpolated from a coarser one) with that cutoff at 450 eV and a search for lower electronic and magnetic states, and are extrapolated from a smearing of 0.1 eV to none. PBEsol, RPBE and optB86b-vdW gave single points on the coarse mesh, with spin only where r²SCAN has moments and with those structures stretched to each one's own lattice, and take r²SCAN's correction for the mesh.", "search": "The potential found 13 forms and tried 92 paths between them. r²SCAN then made 14 relaxations, screened the saddles that could matter by single points, and made 4 climbing-image elastic bands, from bent starts. No saddle's vibrations were calculated. The search allows one vacancy, within 5.3 Å of the guest, and at most one host atom on a wrong site, so it leaves out clusters of vacancies. This is diffusion through the perfect lattice, while in a real film grain boundaries are often much faster.", "definitions": "The migration barrier is the highest saddle of the lowest path found on which the guest can travel without end, over the defect's lowest form. The pair has to travel as a whole, so the vacancy must also get round the guest, or leave it and come back. A binding energy is positive where the two attract. The activation energies are the highest saddle over the lone guest on its site, with and without the cost of making the vacancy, and hold at low temperature while few guests are paired. But where a vacancy costs less than the binding energy, most guests on these sites are paired in equilibrium, so the one with equilibrium vacancies counts from the pair, and equals the migration barrier. Clusters aren't allowed for. A guest that prefers another sort of site has to pay that difference too. A removed host atom goes to a reservoir at either of two limits. Each is where the host meets that pure element (hexagonal close-packed Ru; diamond-cubic Si) or, if that comes first, where the other element's vacancies cost nothing. Each method has its own limits, which are named as in r²SCAN. These are outer bounds, which ignore antisites, the host's other compounds and any that the guest would form. A relaxation volume is by how much the defect would swell a free crystal, and directions are on the conventional cell's three axes.", "known_errors": "Against measurements, the main method's activation energies with equilibrium vacancies, taken at a pure element's chemical potential or midway between the two and not at these records' narrower limits, were 51% off on average (2.25 eV, and at worst 101% too high, for Mo in MoSi₂) for 10 cases in TiC, ZrC, NbC, NiAl, MoSi₂, TiSi₂, CoSi₂ and TiN, and 9 were too high. That misses our mark for the values. The other functionals erred alike. The cell's size and the search's limits explain a part. The rest, which wasn't tested, is probably that real samples are off stoichiometry, and diffuse by clusters of defects or along boundaries. So diffusion in a real film may be many decades faster. The barrier wasn't checked apart from the other terms. In tests, a final mesh 1.6 times as dense moved 9 barriers by 0.01 eV on average (0.4% of their size, and 0.03 eV at most), and 21 vacancies' formation energies by 0.03 eV on average (1.4% of their size, and 0.13 eV at most). Cells of twice the size moved 14 barriers by 0.09 eV on average (3.0% of their size, and 0.39 eV at most), and 12 vacancies' formation energies by 0.07 eV on average (2.3% of their size, and 0.29 eV at most). VASP in our DFT code's place moved 7 barriers by 0.01 eV on average (0.3% of their size, and 0.02 eV at most), and 4 vacancies' formation energies by 0.01 eV on average (0.3% of their size, and 0.02 eV at most). The search can miss a lower path or form. Of 53 routes that a test searched again, twice as hard and with other potentials, 4 ended with a saddle or a resting form over 0.1 eV lower, and 2 with one that much higher, by up to 23% of the barrier. Binding energies are less sure in proportion. The denser mesh moved 7 of them by 0.03 eV on average (9% of their size, and 0.06 eV at most), and the larger cells moved 10 by 0.04 eV (10%, and 0.14 eV at most).", "doubts": ["Some of these results are doubtful; see the notes after them."], "host": {"name": "CsCl-type RuSi", "structure": "CsCl type", "space_group": "Pm-3m (221)", "r²SCAN lattice constants, Å": [2.914, 2.914, 2.914], "r²SCAN bulk modulus, GPa": 279, "supercell": "108 sites, at least 12.36 Å from their images", "formation energy, eV per atom": {"r²SCAN": -0.65, "PBEsol": -0.71, "RPBE": -0.6, "optB86b-vdW": -0.59}, "r²SCAN mean Bader charges, e": {"Ru": -0.78, "Si": 0.78}, "r²SCAN chemical potentials, in eV from the pure elements'": {"Si-rich": {"Ru": -1.3, "Si": 0.0}}}, "values": {"migration barrier, eV": {"r²SCAN": 3.14, "PBEsol": 3.2, "RPBE": 2.76, "optB86b-vdW": 2.87}, "vacancy's formation energy, eV": {"against pure Si": {"PBEsol": 0.92, "RPBE": 0.47, "optB86b-vdW": 0.6}, "Ru-rich (where Si vacancies cost nothing)": {"r²SCAN": 0.0, "PBEsol": 0.0, "RPBE": 0.0, "optB86b-vdW": 0.0}, "Si-rich": {"PBEsol": 0.92, "RPBE": 0.47, "optB86b-vdW": 0.6}}, "activation energy with equilibrium vacancies, eV": {"Ru-rich (where Si vacancies cost nothing)": {"r²SCAN": 3.34, "PBEsol": 3.35, "RPBE": 2.88, "optB86b-vdW": 2.98}, "Si-rich": {"r²SCAN": 3.61, "PBEsol": 4.27, "RPBE": 3.35, "optB86b-vdW": 3.58}}, "binding energy of the lowest pair, eV": {"r²SCAN": -0.2, "PBEsol": -0.15, "RPBE": -0.11, "optB86b-vdW": -0.11}, "activation energy at a fixed concentration of vacancies, eV": {"r²SCAN": 3.34, "PBEsol": 3.35, "RPBE": 2.88, "optB86b-vdW": 2.98}, "r²SCAN binding energy of a pair 5.05 Å apart, partly with the quicker settings, eV": -0.39, "the path's highest hop that moves the guest": {"in which": "the guest moves 2.76 Å", "its top over the lowest pair, eV": {"r²SCAN": 3.14, "PBEsol": 3.21, "RPBE": 2.76, "optB86b-vdW": 2.87}}, "directions": "That barrier is for travel in all three dimensions."}, "rates": {"about": "Each is log₁₀ of a rate in s⁻¹, as ν exp(−E/kT) with that functional's energy. ν is 4.2 THz, the frequency in a sine-shaped well of the limiting hop's r²SCAN height, length and mass. That leaves out the entropy and the number of equivalent hops, which can add two or more decades, and an error of 0.1 eV is 0.75 decades at 400 °C.", "one pair's passages over the highest saddle": {"100 °C": {"r²SCAN": -29.7, "PBEsol": -30.6, "RPBE": -24.7, "optB86b-vdW": -26.1}, "400 °C": {"r²SCAN": -10.9, "PBEsol": -11.3, "RPBE": -8.1, "optB86b-vdW": -8.9}, "800 °C": {"r²SCAN": -2.1, "PBEsol": -2.4, "RPBE": -0.4, "optB86b-vdW": -0.8}}}, "the lowest form, in r²SCAN": {"form": "The guest is on a site of Si, 0.0 Å from its centre. Empty site: Si (4.1 Å from the guest).", "guest's nearest atoms' distances, Å": {"Ru": [2.59, 2.59, 2.61, 2.61, 2.61, 2.61, 2.62, 2.62], "Si": [2.87, 2.87, 2.88, 2.89, 2.89, 2.89]}, "guest's Bader charge, e": -0.23, "guest's Bader volume, Å³": 13.2, "guest's moment, μB": 0.0, "relaxation volume, Å³": -2.1, "atoms around the guest (x y z from it, Å)": "Ru 1.47 -1.55 1.47; Ru 1.47 1.55 1.47; Ru -1.51 -1.50 1.51; Ru -1.51 1.50 1.51; Ru 1.50 1.50 -1.53; Ru 1.50 -1.50 -1.53; Ru -1.51 1.50 -1.52; Ru -1.51 -1.50 -1.52; Si 0.02 -2.87 0.02; Si 0.02 2.87 0.02; Si 0.09 0.00 2.88; Si 2.88 0.00 0.10; Si -2.89 0.00 0.00; Si 0.00 0.00 -2.89"}, "the highest saddle, in r²SCAN": {"on a hop in which": "the guest moves 2.76 Å", "guest's nearest atoms' distances, Å": {"Ru": [2.4, 2.4, 2.42, 2.42]}, "guest's Bader charge, e": -0.22, "guest's Bader volume, Å³": 16.4, "guest's moment, μB": 0.0, "relaxation volume, Å³": 5.8, "atoms around the guest (x y z from it, Å)": "Ru 1.70 0.00 -1.70; Ru -1.71 0.00 -1.69; Ru 1.68 0.00 1.74; Ru -1.69 0.00 1.73; Si 2.84 -1.42 0.02; Si 2.84 1.42 0.02; Si 0.00 -1.43 -2.84; Si 0.00 1.43 -2.84; Si -2.85 -1.42 0.02; Si -2.85 1.42 0.02; Si 0.00 -1.44 2.89; Si 0.00 1.44 2.89"}, "path": {"about": "Energies here are r²SCAN's with the quicker settings, over form A, which is the lowest with the final ones. These hops can be repeated without end, and each round advances the guest by 2.06 Å along [1 0 -1] on average.", "forms": {"A": {"energy, eV": 0.0, "form": "The guest is on a site of Si, 0.0 Å from its centre. Empty site: Si (4.1 Å from the guest)."}, "B": {"energy, eV": 0.22, "form": "The guest is on a site of Si, 0.08 Å from its centre. Empty site: Si (2.8 Å from the guest)."}}, "hops": [{"from": "A", "to": "B", "in which": "an atom of Si moves 2.73 Å", "top, eV": 1.64}, {"from": "B", "to": "B", "in which": "the guest moves 2.76 Å", "top, eV": 3.25}, {"from": "B", "to": "A", "in which": "an atom of Si moves 2.73 Å", "top, eV": 1.64}]}, "notes_on_the_results": {"doubts": ["In r²SCAN the guest and a vacancy on the Si sites still repel by 0.39 eV when 5.05 Å apart. If that comes from the cell's size, that site's solution, binding and activation energies are off by up to as much."]}, "run_times": ["r²SCAN relaxation of the perfect supercell, in our DFT code (108 atoms): 90 s on 16 vCPUs (Intel Xeon).", "r²SCAN single points at the full cutoff, on the fine mesh with a search for lower electronic states, and on the coarse mesh, in our DFT code, 6 runs (107 to 108 atoms): 42 to 70 s each on one H100.", "single points in PBEsol, RPBE, optB86b-vdW, in our DFT code, 4 runs (107 to 108 atoms): 10 to 22 s each on one H100.", "relaxations of a reference crystal or molecule in each functional, in our DFT code, 8 runs (1 to 8 atoms): 6 to 15 s each on 8 vCPUs (AMD EPYC, Intel Xeon).", "a search for forms and paths with the learned potential PET-OMat-S 1.0, which only proposes structures (107 atoms): 607 s on 8 vCPUs (Intel Xeon).", "a stretch of the search for the lowest path, which is many r²SCAN relaxations and elastic bands, in our DFT code (107 atoms): 81 s on one H100.", "a search for single sites' forms with the learned potential PET-OMat-S 1.0, which only proposes structures, 2 runs (107 to 108 atoms): 45 to 144 s each on 4 vCPUs (AMD EPYC, Intel Xeon).", "r²SCAN relaxations of one site, in our DFT code, 2 runs (107 to 108 atoms): 75 to 81 s each on 8 vCPUs (AMD EPYC, Intel Xeon Platinum 8488C)."]}